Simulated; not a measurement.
{"formula": "ZnP2S6", "space_group": "C2/c", "property": "point defect", "of": {"defect": "S vacancy", "site": ["S", "8f", 0.1299, 0.2854, 0.1034]}, "method": {"name": "HSE06 supercell at one k-point, with the atoms held where r²SCAN left them after a search in PBEsol, and corrected for its size", "program": "VASP 6.6.1, with our DFT code for the band gap and the permittivities, and pydefect 0.10.1 for the correction", "known_error": "Seven anion vacancies' levels were 0.5 eV from measured ones on average."}, "notes": ["Charges from +2 to 0 were calculated, in a supercell of 54 atoms whose images lie 11.2 Å apart. There, at one mean-value k-point, away from Γ, VASP relaxed nine defect structures with PBEsol, and then, with r²SCAN, the best at each charge that the defect held. A relaxation stops, often at its first step in the second functional, once it is predicted to gain under 4 meV more in the first or 8 meV in the second, and that gain is counted. One that runs out of steps may have up to 50 meV left. The size correction (after Kumagai and Oba) uses a static permittivity of 7.5 to 10.8 by axis. Of three sites it is on the one that is lowest at a charge of +2, by 0.30 and 0.49 eV in PBEsol. Its other charges were started only there, and on another site its levels may differ.", "Only the nearest neighbours are listed, so longer bonds may be left out.", "The remaining notes are on the crystal's structure and ground state.", "The gap in r²SCAN is typically 20 to 30% too narrow, by our tests."], "caution": "Some of these results are doubtful; see the notes after them.", "values": {"host_band_gap_eV": 3.04, "stable_charges": [2, 0], "further_charges_may_be_stable": true, "transition_levels": [{"charges": "+2/0", "above_valence_band_eV": 0.93, "below_conduction_band_eV": 2.11}]}, "structure": {"cell": {"a": 12.508, "b": 12.54, "c": 5.671, "beta": 116.63}, "sites": [["Zn", "4e", 0, 0.2132, 0.25], ["P", "8f", 0.219, 0.4152, 0.3005], ["S", "8f", 0.1067, 0.0864, 0.5923], ["S", "8f", 0.1299, 0.2854, 0.1034], ["S", "8f", 0.1515, 0.44, 0.5793]], "relaxed_in": "r²SCAN", "starting_structure": "a calculated one from the Alexandria database"}, "ground_state": {"method": "r²SCAN", "program": "our DFT code", "energy_above_hull_meV_per_atom": 45, "magnetic_order": "none"}, "notes_on_the_results": {"notes": ["VASP then ran HSE06 on three of the defect's structures and on the perfect cell, with the atoms held. Those are the states that were stable in r²SCAN or might become so, and the hybrid hasn't tested any other charge. The valence-band top is the perfect cell's highest level, moved by r²SCAN's step from its k-point to the true top, and the gap of 3.0 eV is HSE06's by our DFT code.", "As the Fermi level rises through the gap, the defect's charge seems to go from +2 to 0. (+2/0) lies 0.93 eV above the valence-band top and 2.11 eV below the conduction-band bottom. It takes more than one electron at once (negative U), and there the charge +1 lies 0.42 eV higher. No negative state was found to be stable in the gap.", "Counting from the valence-band top, the study from r²SCAN's energies, in the same gap, has (+2/0) at 0.87 eV.", "At a charge of +2, one P atom nearby moves 1.1 Å away from the site, and then has 4 S at 1.93 to 2.13 Å. At a charge of 0, its nearest P (at first 2.01 Å away) moves about 0.1 Å inwards, and its nearest Zn (at first 2.32 Å away) moves about 0.8 Å outwards.", "No run was made at a negative charge, since the search stops where PBEsol shows no level of the defect's own for more electrons, so such a state isn't ruled out.", "The study in r²SCAN has these doubts, which the hybrid hasn't tested. A separate search, for the crystal's doping limits, found this defect lower, with a formation energy at the valence-band top of 3.11 eV at a charge of −1 and 4.94 eV at −2, though perhaps on another site. So a stable charge or a level may be missing or wrong here.", "HSE06 often makes so wide a gap too narrow, by a few tenths of an eV or, in the widest, by over 2 eV, so levels may lie further from one edge or both than is given, and one just inside the true gap may be missed."]}, "run_times": {"this_property": ["Our DFT code, r²SCAN single point (18 atoms, 24 k-points): 16 s on 4 vCPUs (Intel Xeon).", "Our DFT code, HSE06 single point with band energies (18 atoms, 24 k-points, bands at 3 k-points): 69 s on 16 vCPUs (AMD EPYC).", "Our DFT code, r²SCAN single point with band energies (18 atoms, 45 k-points, bands at 4 k-points): 18 s on 4 vCPUs (Intel Xeon).", "Our DFT code, r²SCAN DFPT Γ-point phonons, permittivity and Born charges with their ground state (18 atoms, 45 k-points, further k-points of its own for the field's response): 35 s on 16 vCPUs (AMD EPYC).", "pydefect, finite-size charge corrections, 10 runs: 2 to 3 s each on 4 vCPUs (AMD EPYC), summing to 25 s.", "Its runs, timed or not, include those on the perfect crystal, and the semilocal search for the defect's structures."]}}